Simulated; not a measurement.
{"formula": "V2CrAl", "space_group": "P4/mmm", "property": "magnetic ground state among collinear orders", "method": {"name": "r²SCAN", "program": "dft", "known_error": "On metals of V to Ni other than oxides and halides in our tests, it told rightly whether a magnet has a net moment or is an antiferromagnet in 82 of 96, made strong magnets' net moments 14% too large on average, and gave moments to 13 of 22 that have no magnetic order. Its competing phases and elements may have used any of our builds. Put on one zero, their energies agreed within 0.13 meV per atom in nine of ten, but about one magnetic run in fifty ended in another state."}, "notes": ["The moments are spins alone, and a site's is that within a sphere whose radius is about 0.4 of its atom's shortest bond.", "r²SCAN puts the magnetic metals Cr, Fe and Co too low in energy beside many of their compounds, so one that has been made can seem unstable, most of all where that element is among its competing phases.", "Plain r²SCAN's moments in the antiferromagnetic metals that we tested were about right where the measured ones are large, but 1 to 2 μB too high where those are about 2 μB or less. Plain r²SCAN also gives moments, small or large, to many metals that have no magnetic order.", "r²SCAN's large moments on V made several metals' volumes over 5% too large in our tests."], "caution": "Some of these results are doubtful; see the notes after them.", "structure": {"cell": {"a": 3.085, "c": 5.811}, "sites": [["V", "2g", 0, 0, 0.2311], ["Cr", "1c", 0.5, 0.5, 0], ["Al", "1d", 0.5, 0.5, 0.5]], "relaxed_in": "r²SCAN", "starting_structure": "a calculated one from the Alexandria database"}, "values": {"magnetic_order": "antiferromagnetic", "kind_of_order_is_decided_in_this_method": true, "net_moment_μB_per_formula_unit": 0.0, "site_moments_μB": {"V": [1.54, -1.54], "Cr": [1.49, -1.49]}, "list_of_orders": [{"order": "the ground state's order (spins opposed in all of the Cr–V pairs at 2.56 Å, none of the V–V pairs at 3.08 Å and all at 3.13 Å)", "energy_meV_per_magnetic_atom": -69}, {"order": "Cr opposed to V (spins opposed in all of the Cr–V pairs at 2.56 Å, none of the V–V pairs at 3.08 Å and none at 3.13 Å)", "energy_meV_per_magnetic_atom": -51}, {"order": "spins opposed in all of the V–V pairs at 3.08 Å and all at 3.13 Å (0.4 μB on V and no moment on Cr)", "energy_meV_per_magnetic_atom": -7.6}, {"order": "no moments", "energy_meV_per_magnetic_atom": 0}]}, "ground_state": {"method": "r²SCAN", "program": "dft", "energy_above_hull_meV_per_atom": 102}, "notes_on_the_results": {"notes": ["By their coarse meshes of k-points, the list's energies can be several meV off.", "Spins are opposed in all of the Cr–V pairs at 2.56 Å and in none of the V–V pairs at 2.69 Å. The spins form alternating (001) layers, 1.3 to 3.1 Å apart.", "This is the lowest state found from 27 collinear starts. The list's distances and energies, per V or Cr atom, are from rougher runs with fewer k-points, on one structure close to the final one. With the two compared states relaxed and with the full k-points, this state lies 38 meV per V or Cr atom below the state without moments."]}}